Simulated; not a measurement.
{"formula": "MgZrN2", "space_group": "R-3m", "property": "Raman spectrum", "method": {"name": "harmonic modes at Γ, from force constants, Born charges and Raman tensors by perturbation theory in r²SCAN, with Placzek's formula for a powder's areas at 532 nm and 300 K, off resonance", "program": "The DFT code, with our own scripts for the modes, their symmetries and their areas", "known_error": "In our tests on 40 insulators, half of 110 measured Raman lines were met within 1.4%, and nine in ten within 7%; the line of largest area was the one that is measured strongest in 8 of 10 crystals (whose spectra we took from memory), and no efficiency was set against a measured one."}, "notes": ["Strongest means of largest area. Widths aren't calculated, and a narrow line may stand taller.", "Only a few kinds of bond are examined in naming a mode's motion, so it may also stretch others.", "The remaining notes are on the crystal's structure and ground state.", "The gap in r²SCAN is typically 20 to 30% too narrow, by our tests."], "caution": "Some of these results are doubtful; see the notes after them.", "structure": {"cell": {"a": 3.214, "c": 15.383}, "sites": [["Mg", "3a", 0, 0, 0], ["Zr", "3b", 0, 0, 0.5], ["N", "6c", 0, 0, 0.2461]], "relaxed_in": "r²SCAN", "starting_structure": "a calculated one from the Alexandria database"}, "values": {"lines_allowed_by_symmetry": 2, "strongest_line_cm-1": 642, "strongest_line_percent_of_area": 79, "strongest_line_efficiency_1e-9_per_cm_per_sr": 1500, "total_efficiency_1e-9_per_cm_per_sr": 2000, "lines": [{"frequency_cm-1": 468, "symmetry": "Eg", "area_percent_of_strongest": 27, "kinetic_energy_and_motion": "N 100%; stretches Zr–N and Mg–N"}, {"frequency_cm-1": 642, "symmetry": "A1g", "area_percent_of_strongest": 100, "kinetic_energy_and_motion": "N 100%"}], "optical_modes_by_where_symmetry_allows_them": {"Raman": "A1g + Eg", "infrared": "2A2u + 2Eu"}, "mean_electronic_permittivity": 7.69}, "ground_state": {"method": "r²SCAN", "program": "dft", "energy_above_hull_meV_per_atom": 11, "magnetic_order": "none"}, "notes_on_the_results": {"notes": ["In the vibration at 642 cm⁻¹, with the largest move of an atom taken as 0.1 Å, the first-order changes of length include +0.06 Å for Zr–N (2.22 Å long) and −0.06 Å for Mg–N (2.29 Å long).", "With a least direct gap of only 2.49 eV in r²SCAN, the Raman strengths are rough, and in our test a gap of 1.2 eV gave ZnO the wrong strongest line. They grow fast as a gap narrows, so any error in the gap shows in them, and a laser of 2.33 eV that is near the real gap, or above it, gives other strengths, by resonance.", "A separate calculation of its harmonic spectrum, by frozen waves, found no imaginary mode at its own wavevectors.", "The remaining notes are on the crystal's structure and ground state.", "The crystal lies 11 meV per atom above another structure of this formula, one from the Materials Project in space group I4_1/amd."]}, "run_times": {"this_property": ["r²SCAN DFPT Γ-point phonons, permittivity and Born charges with their ground state (4 atoms, 338 k-points, further k-points of its own for the field's response): 26 s on 4 vCPUs (AMD EPYC).", "r²SCAN DFPT Raman tensors and χ⁽²⁾ with their ground state (4 atoms, 7×7×7 k-mesh, 13×13×13 k-mesh for the density and further k-points of its own for the field's response): 45 s on 16 vCPUs (Intel Xeon).", "Together these used 14 vCPU-minutes."]}}